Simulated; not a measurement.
{"material": "amorphous Al₈₉Nb₁₁ oxide", "family": "amorphous high-κ oxides", "design": {"base": "Al", "second": "Nb", "second_percent": 11, "third": null, "third_percent": 0, "fourth": null, "fourth_percent": 0, "nitrogen": 0}, "nominal_atomic_percent": {"Al": 34.1, "Nb": 4.21, "O": 61.69}, "method": "One cell of this glass, which learned potentials quenched from the melt and DFT then relaxed. One cell's values scatter about the glass's. Springs kept the hot anions from pairing. So fast a quench leaves more disorder than a real glass has, and the composition may really crystallise or unmix. VASP then calculated the cells in r²SCAN+rVV10 at one k-point, without spin. A cell counts as relaxed if no force is over 0.15 eV/Å. A learned potential proposes how the ions follow a strain or a field, and directions in which it slides are pinned. That can leave one cell's modulus a fifth too high. The moduli are Voigt's averages, an upper bound. Neighbours are counted within 1.32 times the cation's usual distance to its three nearest anions, and their means are over the cations. The mean bond length averages each kind of bond's median. The formation energy is from the elements' crystals and molecules, whose runs had their own cutoff and k-meshes, with no correction. The electrons' responses are plain r²SCAN's. The spectrum is of independent electrons on a finer mesh, with the empty bands raised by HSE06's shift. Tauc's line is fitted where α is 30,000 to 200,000 per cm, and no gap is given where it ends well below the cells' lowest transitions. The index is at 633 nm, from ε∞ in a finite field, with that spectrum's dispersion.", "check_against_measurements": {"summary": "Against measurements on dense films and bulk glasses of oxides and oxynitrides, this method's mean error, and its root-mean-square error in a change, were: density 1% low and 5% (45 cases); Young's modulus 18% low and 21% (29 cases); index 1% high and 3% (34 cases); dielectric constant κ 3% low and 37% (76 cases); Tauc gap 13% low and 23% (31 cases, and 1 with no value). Over amorphous materials of all sorts, they were 1% high and 2% for 50 bond lengths, and 1% high and 13% for 53 coordination numbers. No formation energy or thermal conductivity was compared.", "properties": {"density": {"bar": "met", "least_change_taken_as_resolved": "12%"}, "Young's modulus": {"bar": "missed, with an error in a change of 21% (23% among films), against a bar of 11% and 64% for predicting no change", "least_change_taken_as_resolved": "26%"}, "refractive index": {"bar": "missed, with an error in a change of 4.1% among films, against a bar of 3.5% and 19% for predicting no change", "least_change_taken_as_resolved": "7%"}, "dielectric constant κ": {"bar": "missed, with an error in a change of 37% (45% among films), against a bar of 15% and 90% for predicting no change", "least_change_taken_as_resolved": "57%"}, "Tauc gap": {"bar": "missed, with an error in a change of 23%, against a bar of 9% and 39% for predicting no change", "least_change_taken_as_resolved": "26%"}, "mean bond length": {"bar": "missed, with an error in a change of 2.7% among films, against a bar of 2% and 22% for predicting no change", "least_change_taken_as_resolved": "4%"}, "mean coordination number": {"bar": "missed, with an error in a change of 13% (15% among films), against a bar of 10% and 69% for predicting no change", "least_change_taken_as_resolved": "17%"}}}, "atoms_in_the_cell": {"Al": 34, "Nb": 4, "O": 61}, "density_g_per_cm3": 3.422, "youngs_modulus_gpa": 154.853, "mean_coordination": 4.579, "mean_bond_length_angstrom": 1.823, "formation_energy_ev_per_atom": -3.18, "bulk_modulus_gpa": 116.185, "shear_modulus_gpa": 60.591, "failures": [], "structure_from_the_learned_potential": {"cubic_cell_side_angstrom": 10.32, "positions_angstrom": {"Al": [[5.179, 6.233, 9.187], [8.561, 5.152, 6.866], [8.247, 7.617, 1.621], [3.071, 9.9, 2.581], [9.385, 6.671, 4.229], [9.823, 9.883, 7.622], [6.609, 3.652, 0.199], [1.045, 0.956, 9.841], [3.124, 5.383, 2.079], [2.08, 6.216, 4.823], [5.581, 3.92, 7.309], [2.474, 7.624, 0.222], [8.165, 7.675, 8.632], [6.447, 6.495, 5.333], [10.07, 9.191, 0.679], [0.698, 9.1, 4.886], [5.353, 8.869, 9.415], [8.212, 2.926, 2.294], [0.372, 2.757, 7.396], [0.476, 5.93, 8.876], [6.221, 3.7, 4.032], [8.568, 0.142, 3.386], [9.491, 3.577, 4.479], [1.974, 8.13, 7.444], [0.629, 6.173, 1.62], [5.041, 8.264, 1.905], [2.104, 2.953, 5.407], [7.747, 9.032, 5.58], [5.793, 5.585, 2.116], [10.107, 3.557, 0.127], [5.985, 1.42, 5.163], [2.743, 5.107, 7.258], [6.738, 0.719, 0.733], [4.493, 2.352, 2.096]], "Nb": [[4.228, 8.941, 5.208], [1.123, 1.914, 2.493], [3.742, 0.954, 7.689], [7.928, 1.949, 8.114]], "O": [[7.923, 7.372, 4.88], [7.096, 0.06, 4.575], [9.896, 3.527, 2.734], [10.071, 1.152, 3.492], [6.696, 3.457, 8.681], [3.334, 9.093, 6.942], [5.892, 9.45, 0.706], [5.126, 10.281, 8.493], [5.659, 2.152, 0.703], [6.421, 7.51, 8.815], [8.395, 3.236, 0.458], [2.054, 1.977, 6.874], [9.324, 6.455, 2.478], [4.482, 0.588, 5.728], [10.211, 5.316, 0.118], [2.28, 2.59, 3.759], [8.335, 8.929, 7.345], [9.326, 9.475, 4.771], [9.545, 1.213, 7.182], [9.013, 3.619, 7.53], [5.944, 5.465, 4.034], [2.134, 9.712, 4.071], [0.778, 9.161, 6.686], [4.095, 7.585, 9.58], [4.674, 9.37, 3.308], [1.479, 7.435, 8.979], [3.479, 7.339, 4.732], [0.001, 9.874, 9.306], [4.241, 4.087, 2.15], [8.75, 7.951, 10.262], [0.376, 3.156, 5.612], [2.287, 5.895, 0.652], [6.818, 5.447, 6.732], [0.627, 7.339, 4.626], [2.78, 4.57, 5.565], [1.284, 4.528, 8.085], [7.884, 2.965, 4.179], [4.416, 5.259, 7.9], [5.874, 8.166, 5.802], [2.043, 6.6, 6.651], [1.705, 5.612, 3.112], [4.341, 6.632, 2.19], [0.763, 0.359, 1.178], [8.877, 9.196, 2.098], [7.673, 0.79, 9.543], [4.389, 2.636, 7.85], [5.818, 5.263, 0.177], [9.237, 6.36, 7.997], [3.147, 1.202, 1.955], [6.884, 1.327, 6.825], [3.329, 8.795, 1.272], [9.205, 5.196, 5.184], [5.45, 2.124, 3.551], [6.613, 7.248, 1.981], [0.16, 2.347, 9.175], [5.728, 3.242, 5.693], [7.775, 1.189, 2.099], [1.247, 2.973, 0.953], [0.869, 7.894, 1.143], [6.84, 4.094, 2.162], [2.559, 0.605, 9.106]]}}, "structure_relaxed_by_dft": {"cubic_cell_side_angstrom": 10.32, "positions_angstrom": {"Al": [[5.177, 6.233, 9.18], [8.562, 5.154, 6.864], [8.248, 7.62, 1.621], [3.074, 9.891, 2.589], [9.394, 6.672, 4.234], [9.824, 9.881, 7.619], [6.602, 3.651, 0.195], [1.044, 0.958, 9.843], [3.12, 5.374, 2.076], [2.083, 6.216, 4.828], [5.579, 3.921, 7.305], [2.473, 7.629, 0.226], [8.158, 7.676, 8.632], [6.443, 6.504, 5.331], [10.066, 9.196, 0.674], [0.7, 9.106, 4.889], [5.349, 8.868, 9.416], [8.209, 2.933, 2.29], [0.372, 2.757, 7.396], [0.468, 5.938, 8.876], [6.218, 3.705, 4.03], [8.576, 0.149, 3.389], [9.498, 3.573, 4.477], [1.971, 8.127, 7.452], [0.627, 6.177, 1.617], [5.042, 8.257, 1.904], [2.11, 2.945, 5.406], [7.746, 9.033, 5.577], [5.792, 5.589, 2.112], [10.106, 3.565, 0.121], [5.982, 1.421, 5.165], [2.738, 5.105, 7.261], [6.745, 0.713, 0.739], [4.488, 2.345, 2.101]], "Nb": [[4.224, 8.942, 5.212], [1.123, 1.93, 2.489], [3.745, 0.954, 7.694], [7.93, 1.947, 8.119]], "O": [[7.929, 7.368, 4.883], [7.105, 0.074, 4.577], [9.901, 3.515, 2.726], [10.083, 1.155, 3.507], [6.694, 3.454, 8.677], [3.335, 9.081, 6.948], [5.891, 9.448, 0.707], [5.131, 10.275, 8.485], [5.662, 2.146, 0.707], [6.417, 7.509, 8.815], [8.392, 3.242, 0.45], [2.054, 1.967, 6.873], [9.327, 6.46, 2.48], [4.473, 0.596, 5.727], [10.2, 5.323, 0.115], [2.294, 2.585, 3.759], [8.336, 8.927, 7.343], [9.327, 9.473, 4.765], [9.552, 1.212, 7.184], [9.009, 3.617, 7.526], [5.943, 5.47, 4.03], [2.152, 9.701, 4.087], [0.78, 9.159, 6.686], [4.09, 7.581, 9.581], [4.682, 9.363, 3.31], [1.472, 7.437, 8.986], [3.493, 7.327, 4.747], [0.004, 9.875, 9.305], [4.233, 4.077, 2.147], [8.747, 7.955, 10.26], [0.381, 3.146, 5.608], [2.275, 5.898, 0.658], [6.819, 5.449, 6.727], [0.634, 7.345, 4.628], [2.775, 4.567, 5.57], [1.273, 4.531, 8.084], [7.886, 2.987, 4.169], [4.411, 5.255, 7.898], [5.885, 8.181, 5.798], [2.039, 6.6, 6.654], [1.704, 5.612, 3.117], [4.334, 6.626, 2.181], [0.747, 0.372, 1.177], [8.874, 9.202, 2.094], [7.675, 0.788, 9.552], [4.395, 2.635, 7.854], [5.815, 5.261, 0.172], [9.233, 6.362, 7.998], [3.145, 1.192, 1.961], [6.88, 1.328, 6.829], [3.329, 8.793, 1.275], [9.226, 5.195, 5.189], [5.451, 2.124, 3.549], [6.615, 7.246, 1.982], [0.154, 2.347, 9.179], [5.734, 3.241, 5.692], [7.786, 1.196, 2.099], [1.25, 2.986, 0.946], [0.868, 7.904, 1.146], [6.834, 4.096, 2.157], [2.561, 0.608, 9.113]]}}, "run_times": ["melt and quench on the learned potential PET-MAD-S 1.6 (with VASP's single points, to correct its pressure), 6 runs (99 to 100 atoms): 4,561 to 4,673 s each on 4 vCPUs (AMD EPYC).", "r²SCAN+rVV10 relaxation in VASP, 6 runs (99 to 100 atoms): 214 to 415 s each on 16 vCPUs (AMD EPYC, Intel Xeon).", "r²SCAN response to a field in VASP, 4 runs (99 to 100 atoms): 583 to 1,264 s each on 16 vCPUs (AMD EPYC, Intel Xeon).", "r²SCAN+rVV10 force constants in VASP, 4 runs (99 to 100 atoms): 348 to 548 s each on 16 vCPUs (AMD EPYC, Intel Xeon).", "r²SCAN+rVV10 elastic constants in VASP, 6 runs (99 to 100 atoms): 562 to 1,047 s each on 16 vCPUs (AMD EPYC, Intel Xeon).", "HSE06 levels in VASP, 4 runs (99 to 100 atoms): 127 to 172 s each on 16 vCPUs (AMD EPYC, Intel Xeon).", "r²SCAN optical spectrum in VASP, 4 runs (99 to 100 atoms): 271 to 669 s each on 16 vCPUs (AMD EPYC, Intel Xeon)."]}